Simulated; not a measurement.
{"formula": "Ta2N", "space_group": "P-31m", "property": "dilute substitutional solute", "of": {"solute": "B", "on_the_site_of": "N"}, "method": {"name": "r²SCAN supercell, relaxed in a fixed cell and corrected for its strain", "program": "dft", "known_error": "In pure non-magnetic metals, plain r²SCAN missed 22 measured heats of solution by 0.13 eV on average and up to 0.5, 32 changes of volume by 0.6 Å³ and up to 3.8, with transition metals' the worst, and 18 bindings with a vacancy by 0.07 eV and up to 0.2, and all three heats at saturation were 0.3 to 0.7 eV too high; no compound was checked."}, "notes": ["One atom of B took the place of one of N in a supercell of 72 atoms that repeats every 9.9 Å, and the atoms were relaxed in the fixed cell. Each of two unlike sites was calculated.", "No site between the atoms was calculated. Each relaxation kept its starting symmetry, so a lower form with less would have been missed. Zero-point motion and the entropy of vibrations are left out.", "An element's sites are numbered in the order in which the structure lists them.", "The values leave out spin–orbit coupling."], "structure": {"cell": {"a": 5.292, "c": 4.928}, "sites": [["Ta", "6k", 0.3333, 0, 0.2466], ["N", "1a", 0, 0, 0], ["N", "2d", "1/3", "2/3", 0.5]], "relaxed_in": "r²SCAN", "starting_structure": "a calculated one from the Materials Project"}, "values": {"replaces": "N", "site": ["N", "2d", "1/3", "2/3", 0.5], "heat_of_solution_from_its_element_eV": -1.74, "chemical_potential_of_the_replaced_atom_for_that_heat_from_its_element_eV": -3.08, "heat_of_solution_at_saturation_eV": 0.09, "change_of_volume_Å3_per_solute_atom": 3.3}, "ground_state": {"method": "r²SCAN", "program": "dft", "energy_above_hull_meV_per_atom": 0, "magnetic_order": "none"}, "notes_on_the_results": {"notes": ["Its heat of solution on N2 is −1.74 eV, counted from α-rhombohedral B (space group R-3m), so dissolving it gives off heat. That is for the growth of the host that favours the solute most, with a chemical potential, counted from the element at 0 K, of −3.08 eV for N, in equilibrium with solid Ta₈N from our own calculations. It would be −1.30 eV on N1. At saturation the heat on N2 is 0.09 eV, with chemical potentials, counted from the elements at 0 K, of −1.84 eV for B and −3.08 eV for N, in equilibrium with solid Ta₈N from our own calculations and solid Ta₃B₂ from the Materials Project. The higher that is, the less dissolves there. The other elements' sites weren't calculated, and may be cheaper.", "Relaxing moves the nearest atoms: 6 Ta by 0.03 Å outwards on average. By the cell's stress and the host's bulk modulus, each atom of B would swell the crystal by 3.3 Å³, or 25% of a mean atom's volume. No moment was put on the solute."]}, "run_times": {"this_property": ["Choice of a supercell: 2 s on 16 vCPUs (Intel Xeon).", "r²SCAN single point, 3 runs (9 atoms, 1,200 k-points): 18 to 19 s each on 4 vCPUs (AMD EPYC), summing to 55 s.", "r²SCAN single point, 4 runs (72 atoms): from 39 s (3×3×3 k-mesh, spin-polarised) to 1.9 min (150 k-points) on 16 vCPUs (AMD EPYC), summing to 4.9 min.", "r²SCAN relaxation in a fixed cell, 4 runs (72 atoms, 3×3×3 k-mesh): from 29 s (4 steps) to 58 s (5 steps) on 16 vCPUs (AMD EPYC), summing to 2.6 min.", "Together these used 2.1 vCPU-hours.", "Its runs, timed or not, include those on the perfect crystal, but not any shared ones behind its elements' energies and its competing phases."]}}